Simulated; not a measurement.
{"formula": "AgSnF5", "space_group": "C2/c", "property": "large polarons", "method": {"name": "r²SCAN, by Fröhlich's model and Feynman's solution of it, from the band masses, the Born charges and the vibrations at Γ", "program": "dft", "known_error": "In our tests on six simple semiconductors and halides, the electrons' coupling lay within 20% of the value that follows from measurements in five (listed by Devreese, arXiv:cond-mat/0004497) and was half of it in CuCl (whose measured phonon we took from memory), and holes, edges of d or f bands and compounds of Pb, Bi or Po weren't tested."}, "notes": ["Spin–orbit coupling is left out. Where an edge is made of the levels of Sn, other than s levels, it can change that carrier's mass severalfold, and the other values change with the mass.", "Masses are in electron masses, at the polar phonons' energy from each band edge, and α is the Fröhlich coupling. The model leaves out short-range forces, which can trap a carrier whatever its α.", "Here k is in the reciprocal vectors of the cell that is given.", "The remaining notes are on the crystal's structure and ground state.", "r²SCAN puts Cu's and Ag's filled d levels too high, so such a compound's gap is typically 1 to 2 eV too narrow, and can close."], "caution": "Some of these results are doubtful; see the notes after them.", "values": {"electron_frohlich_coupling": null, "electron_polaron_binding_meV": null, "electron_polaron_mass_m_e": null, "hole_frohlich_coupling": null, "hole_polaron_binding_meV": null, "hole_polaron_mass_m_e": null, "mean_longitudinal_polar_phonon_meV": null}, "structure": {"cell": {"a": 9.198, "b": 6.723, "c": 8.168, "beta": 113.83}, "sites": [["Ag", "4e", 0, 0.4852, 0.25], ["Sn", "4a", 0, 0, 0], ["F", "4e", 0, 0.0305, 0.25], ["F", "8f", 0.0453, 0.2842, 1.003], ["F", "8f", 0.2248, 0.0605, 0.6089]], "relaxed_in": "r²SCAN", "starting_structure": "a calculated one from the Alexandria database"}, "ground_state": {"method": "r²SCAN", "program": "dft", "energy_above_hull_meV_per_atom": 2, "magnetic_order": "none"}, "notes_on_the_results": {"notes": ["A vibration at Γ is too near zero to tell whether the crystal would distort. It lies at 23i cm⁻¹, and its kinetic energy is 98% F.", "ε∞ is 2.35. What follows is for the undistorted crystal, and leaves out any vibration that stays imaginary with the long wave's own field. By the others, 1/ε∞ − 1/ε₀, as a mean over directions, is 0.259. The longitudinal polar modes that screen most lie between 12 and 78 meV. One mean stands for them only roughly. Of all this, only ε∞ counts as a value.", "Electrons, at Γ: the conductivity mass is 0.53, and α uses ⟨√m⟩² = 0.53. Summed over the polar modes, α is 4.05, and with a mean phonon of 33 meV the length √(ħ/2mω) is 14.8 Å. The polaron is bound by 141 meV, and its mass is 1.4. None of these numbers for the electrons counts as a value, since the crystal may distort.", "Holes, at Γ: the conductivity mass is 6.2, and α uses ⟨√m⟩² = 7.7. Summed over the polar modes, α is 15.77, and with a mean phonon of 33 meV the length √(ħ/2mω) is 3.8 Å. The polaron is bound by 979 meV, and its mass is 17000. With the band's anisotropy, the coupling is taken to add to the polaron's mass as α = 20.00 would in a round band. By direction and band, the masses run from about 2.9 to 34 or more, so one mass stands for them only roughly. The polaron's binding and mass are unsure, since so strongly coupled a carrier may well trap itself and hop, which a large polaron's model doesn't describe. None of these numbers for the holes counts as a value, since the crystal may distort, and since in r²SCAN another valley at the zone-boundary point k = (0.5, 0.5, 0), or a flat stretch of the band, lies within 0.05 eV of their edge, and the model leaves that out."]}, "run_times": {"this_property": ["r²SCAN DFPT Γ-point phonons, permittivity and Born charges with their ground state (14 atoms, 75 k-points, further k-points of its own for the field's response): 2.8 min on 4 vCPUs (Intel Xeon 6975P-C).", "r²SCAN single point with band energies (14 atoms, 48 k-points, bands at 105 k-points): 11 s on 16 vCPUs (Intel Xeon).", "r²SCAN single point with band energies, 3 runs (14 atoms, 48 k-points, bands at 7 k-points): 7 to 11 s each on 4 vCPUs (Intel Xeon), summing to 25 s.", "Together these used 16 vCPU-minutes."]}}